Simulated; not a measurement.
{"formula": "GaBr3", "space_group": "P2_1/c", "property": "electric field gradients and quadrupole couplings", "method": {"name": "r²SCAN+rVV10", "program": "dft", "known_error": "In our tests on 74 crystals, 83 quadrupole couplings of various elements lay typically 10% from the measured ones, and within 25% four times in five, though small ones can be far off."}, "notes": ["The gradients are for atoms at rest. Vzz is the tensor's principal value of largest size. A coupling is the size of eQVzz/h, for the isotope's tabulated quadrupole moment Q (Stone, IAEA, INDC(NDS)-0833, 2021). A site's number counts its element's sites in the structure's order.", "The remaining notes are on the crystal's structure and ground state.", "In a crystal of molecules, the gap in r²SCAN+rVV10 was typically 35 to 45% narrower than by G₀W₀ in our tests."], "caution": "The crystal's structure or ground state is in some doubt; see the notes after the results.", "values": {"sites": {"Ga": {"Vzz_1e21_V_per_m2": -9.8, "asymmetry": 0.68, "isotope": "69Ga", "quadrupole_coupling_size_MHz": 40.5, "highest_NQR_line_MHz": 21.8}, "Br1": {"Vzz_1e21_V_per_m2": -34.0, "asymmetry": 0.22, "Vzz_axis": "at 90° to its shortest bond (to Ga)", "isotope": "79Br", "quadrupole_coupling_size_MHz": 254, "highest_NQR_line_MHz": 128}, "Br2": {"Vzz_1e21_V_per_m2": 47.2, "asymmetry": 0.02, "Vzz_axis": "towards a neighbouring Ga", "isotope": "79Br", "quadrupole_coupling_size_MHz": 352, "highest_NQR_line_MHz": 176}, "Br3": {"Vzz_1e21_V_per_m2": 47.1, "asymmetry": 0.02, "Vzz_axis": "towards a neighbouring Ga", "isotope": "79Br", "quadrupole_coupling_size_MHz": 352, "highest_NQR_line_MHz": 176}}}, "structure": {"cell": {"a": 8.793, "b": 5.536, "c": 10.9, "beta": 107.8}, "sites": [["Ga", "4e", 0.2019, 0.0016, 0.0498], ["Br", "4e", 0.0008, 0.7271, 0.3831], ["Br", "4e", 0.3307, 0.2447, 0.4516], ["Br", "4e", 0.3318, 0.7506, 0.712]], "relaxed_in": "r²SCAN+rVV10", "starting_structure": "a measured one from the Crystallography Open Database"}, "ground_state": {"method": "r²SCAN+rVV10", "program": "dft", "energy_above_hull_meV_per_atom": 0, "magnetic_order": "none"}, "notes_on_the_results": {"notes": ["By Löwdin's projections, Br1's p orbital along the axis of Vzz holds 1.92 electrons, and the two across it 1.63 each on average; Br2's p orbital along the axis of Vzz holds 1.50 electrons, and the two across it 1.90 each on average; Br3's p orbital along the axis of Vzz holds 1.50 electrons, and the two across it 1.90 each on average. These counts move charge from anions to cations, so they compare only between sites with like neighbours, and to about 0.03 electron. In our tests such counts followed large changes of a gradient, but not always those of about 10%.", "The remaining notes are on the crystal's structure and ground state.", "Only estimates put some other structures of this formula higher, so one may still be lower. They rest partly on a stored DFT result in the DFT code's r²SCAN+D4, shifted by a fit to the scale of the DFT code's r²SCAN+rVV10, and partly on a structure that a learned potential relaxed, and DFT didn't."]}, "run_times": {"this_property": ["r²SCAN+rVV10 single point with electric field gradients (16 atoms, 80 k-points): 10 s on 16 vCPUs (AMD EPYC).", "r²SCAN+rVV10 single point (16 atoms, 80 k-points): 15 s on 16 vCPUs (AMD EPYC).", "Together these used 6.7 vCPU-minutes."]}}